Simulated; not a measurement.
{"formula": "BiSb3S6", "space_group": "P2_1/m", "property": "effective masses", "method": {"name": "r²SCAN+rVV10 without spin–orbit coupling or phonons, as the bare bands' conductivity masses, averaged over each edge's carriers at 300 K", "program": "The DFT code and BoltzTraP2 26.3.1", "known_error": "Without spin–orbit coupling, masses in compounds of Tl, Pb, Bi, Po or At can be far off, and in our tests on two lead chalcogenides were about four times the measured ones or more."}, "notes": ["A carrier's mass is the harmonic mean over directions.", "The distance to the next band is the least at one k-point, among the states within 0.1 eV of the edge.", "Spin–orbit coupling on its heavy atoms can change the masses markedly.", "Coordinates of k are in the reciprocal axes of the conventional cell.", "The remaining notes are on the crystal's structure and ground state.", "Without spin–orbit coupling, a narrow gap in r²SCAN+rVV10 of a compound of Sb, Te, Hg or Tl can be too wide as well as too narrow.", "With spin–orbit coupling a gap in r²SCAN+rVV10 is usually too narrow, so it needn't be nearer the real one than the gap without."], "caution": "Some of these results are doubtful; see the notes after them.", "values": {"electron_mass_mₑ": 0.4, "electron_masses_by_direction_mₑ": {"along b": 0.24, "at 3° from c": 0.35, "at 3° from the normal to the bc plane": 2.2}, "electron_density_of_states_mass_mₑ": 0.64, "effective_density_of_conduction_states_at_300_K_per_cm3": 1.3e+19, "conduction_bottom_at": "Γ", "distance_to_the_next_conduction_band_eV": 0.48, "hole_mass_mₑ": 1.9, "hole_masses_by_direction_mₑ": {"along b": 1.4, "at 7° from the normal to the ab plane": 1.7, "at 7° from a": 3.8}, "hole_density_of_states_mass_mₑ": 2.5, "effective_density_of_valence_states_at_300_K_per_cm3": 1e+20, "valence_top_at": "zone-boundary point k = (0, 0, 0.5)", "distance_to_the_next_valence_band_eV": 0.17}, "structure": {"cell": {"a": 11.314, "b": 3.868, "c": 11.591, "beta": 100.21}, "sites": [["Bi", "2e", 0.1803, 0.25, 0.0144], ["Sb", "2e", 0.3419, 0.25, 0.4112], ["Sb", "2e", 0.5783, 0.25, 0.1589], ["Sb", "2e", 0.9665, 0.25, 0.6916], ["S", "2e", 0.1245, 0.25, 0.4525], ["S", "2e", 0.2715, 0.25, 0.7945], ["S", "2e", 0.62, 0.25, 0.4437], ["S", "2e", 0.6159, 0.25, 0.9572], ["S", "2e", 0.7844, 0.25, 0.7751], ["S", "2e", 0.9591, 0.25, 0.1152]], "relaxed_in": "r²SCAN+rVV10", "starting_structure": "a calculated one from the Alexandria database"}, "ground_state": {"method": "r²SCAN+rVV10", "program": "dft", "energy_above_hull_meV_per_atom": 22, "magnetic_order": "none"}, "notes_on_the_results": {"notes": ["With spin–orbit coupling the conduction bottom is at a point near k = (0.17, 0, 0), so the electrons' masses may differ from these."]}, "run_times": {"this_property": ["r²SCAN+rVV10 single point with band energies, 7 runs (20 atoms, 48 k-points): from 7 s (bands at 1 k-point) to 36 s (bands at 320 k-points) on 16 vCPUs (AMD EPYC), summing to 2.6 min.", "BoltzTraP2, band interpolation and Boltzmann transport (20 atoms, 5 bands, 656 irreducible k-points): 16 s on 4 vCPUs (AMD EPYC).", "Together these used 43 vCPU-minutes."]}}